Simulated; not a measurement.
{"material": "amorphous Si₀.₈Ga₀.₂O₁.₉ on GaAs", "family": "amorphous insulators on silicon, germanium and other cubic channels", "design": {"channel": "GaAs", "host": "Si", "guest": "Ga", "share": 0.2, "nitrogen": 0}, "what": "one periodic stack of amorphous Si₀.₈Ga₀.₂O₁.₉ and GaAs(001), with two interfaces", "formula": "Ga58As40O107Si40", "method": "A stack is periodic, with two abrupt interfaces on GaAs(001), and has no native oxide, interlayer, hydrogen or fixed charge. Both of the channel's faces end in Ga. The insulator has just enough extra anions to take the electrons of the faces' cut bonds. The insulator was melted and quenched between the faces by the learned potential PET-MAD, with every mass set to 25 u, under restraints that keep the channel whole, its back bonds free of anions, the anions apart and the film unpolarised. Then r²SCAN relaxed it for up to about eight steps at one k-point, with the channel's inner planes held, and lined up the two sides by the potentials at their atoms. The insulator's edges are medians over 6 cells of the glass alone, which PET-MAD quenched and r²SCAN relaxed. They are from PBE0 with 1/ε∞ of exact exchange, in one snapshot of PET-MAD's zero-point and 300 K vibrations. The channel's edges are HSE06's at r²SCAN's lattice, with the valence edge raised as spin–orbit coupling raises r²SCAN's. The code is our DFT code, but for the channel's lattice and spin–orbit shift and the glass's ε∞, which are VASP's.", "check_against_measurements": {"summary": "This method failed its check, against internal photoemission from one group on 12 channels and photoemission from seven groups on silicon. Between channels, a change in the insulator's conduction edge over the channel's valence edge was 0.68 eV off (root mean square), where 0.5 was allowed and predicting no change gives 0.70. A change of insulator was 0.69 eV off for electrons, against 0.64, and 0.87 for holes, against 0.92. Without silica, both were about twice as far off as predicting no change. Against internal photoemission, the conduction edges of insulators other than silica lay 0.5 eV too low on silicon, on average, and 0.5 eV too high on germanium. Barriers for holes were 0.7 eV too high on average, and Al₂O₃'s and HfO₂'s on silicon 0.9 to 2.3 eV too high. Nine of the alloy channels weren't compared, SiGe among them. The channel's gap, which the barrier for electrons subtracts, is unchecked, as are the density, the permittivity and the bonds.", "properties": {}}, "caveats": ["The potential feels no long-range field, and it sets where the ions near the interface end up, and so the interface's dipole. Melting eight pairs again in r²SCAN moved their mean barriers by up to 0.7 eV, and the standard errors leave that out.", "A stack has a gap if r²SCAN gives it over 0.3 eV at its one k-point. The others are averaged in, and the mean is unsound if they are the majority.", "By our own rule, a cell is partly crystallised if its cations' strongest Bragg peak is over half a perfect crystal's. Glassy ones have 0.15 to 0.4 of it, and some lie between.", "The hybrid's gaps of these glasses can miss those of real films by about 2 eV either way. Silica's is 9.9 eV against a measured 8.9 (Afanas'ev and Stesmans, 2000)."], "this_stack": {"electron_barrier_ev": 3.285, "hole_barrier_ev": 3.704, "r2scan_gap_at_one_k_point_ev": 1.46}, "mean_of_all_stacks": {"electron_barrier_ev": 2.78, "hole_barrier_ev": 4.208, "percent_with_a_gap": 90.0}, "partly_crystallised": false, "strongest_bragg_peak_of_the_cations": 0.202, "mean_atom_of_the_channel_faces": {"bonds_to_insulator_anions": 2.0, "bonds_to_insulator_cations": 0.125, "bonds_along_the_face": 0.0, "share_with_under_four_bonds": 0.125}, "largest_force_left_ev_angstrom": 0.147, "quench_ps": 13.8, "structure_from_learned_potential": {"lattice_angstrom": [[11.336, 0.0, 0.0], [0.0, 11.336, 0.0], [0.0, 0.0, 33.186]], "sites_fractional": [["Ga", 0.0145, 0.9894, 0.4295], ["Ga", 0.2873, 0.2567, 0.4297], ["Ga", 0.9753, 0.4831, 0.412], ["Ga", 0.3272, 0.7836, 0.4285], ["Ga", 0.5218, 0.0124, 0.422], ["Ga", 0.7731, 0.2535, 0.4216], ["Ga", 0.4848, 0.4848, 0.4279], ["Ga", 0.7119, 0.7236, 0.4242], ["As", 0.1315, 0.366, 0.3856], ["As", 0.3877, 0.1297, 0.3823], ["As", 0.1519, 0.8747, 0.3896], ["As", 0.3905, 0.6292, 0.3831], ["As", 0.6281, 0.3722, 0.3855], ["As", 0.8928, 0.1186, 0.3839], ["As", 0.6366, 0.8784, 0.3801], ["As", 0.8694, 0.6386, 0.3818], ["Ga", 0.0031, 0.2524, 0.3409], ["Ga", 0.255, 0.0015, 0.3421], ["Ga", 0.0125, 0.7589, 0.3428], ["Ga", 0.2518, 0.5029, 0.3439], ["Ga", 0.5071, 0.2557, 0.3403], ["Ga", 0.7611, 0.0058, 0.3402], ["Ga", 0.5041, 0.7548, 0.3395], ["Ga", 0.7486, 0.4996, 0.3412], ["As", 0.125, 0.125, 0.2989], ["As", 0.375, 0.375, 0.2989], ["As", 0.125, 0.625, 0.2989], ["As", 0.375, 0.875, 0.2989], ["As", 0.625, 0.125, 0.2989], ["As", 0.875, 0.375, 0.2989], ["As", 0.625, 0.625, 0.2989], ["As", 0.875, 0.875, 0.2989], ["Ga", 0.0, 0.0, 0.2562], ["Ga", 0.25, 0.25, 0.2562], ["Ga", 0.0, 0.5, 0.2562], ["Ga", 0.25, 0.75, 0.2562], ["Ga", 0.5, 0.0, 0.2562], ["Ga", 0.75, 0.25, 0.2562], ["Ga", 0.5, 0.5, 0.2562], ["Ga", 0.75, 0.75, 0.2562], ["As", 0.125, 0.375, 0.2135], ["As", 0.375, 0.125, 0.2135], ["As", 0.125, 0.875, 0.2135], ["As", 0.375, 0.625, 0.2135], ["As", 0.625, 0.375, 0.2135], ["As", 0.875, 0.125, 0.2135], ["As", 0.625, 0.875, 0.2135], ["As", 0.875, 0.625, 0.2135], ["Ga", 0.0, 0.25, 0.1708], ["Ga", 0.25, 0.0, 0.1708], ["Ga", 0.0, 0.75, 0.1708], ["Ga", 0.25, 0.5, 0.1708], ["Ga", 0.5, 0.25, 0.1708], ["Ga", 0.75, 0.0, 0.1708], ["Ga", 0.5, 0.75, 0.1708], ["Ga", 0.75, 0.5, 0.1708], ["As", 0.125, 0.125, 0.1281], ["As", 0.375, 0.375, 0.1281], ["As", 0.125, 0.625, 0.1281], ["As", 0.375, 0.875, 0.1281], ["As", 0.625, 0.125, 0.1281], ["As", 0.875, 0.375, 0.1281], ["As", 0.625, 0.625, 0.1281], ["As", 0.875, 0.875, 0.1281], ["Ga", 0.0075, 0.9967, 0.0845], ["Ga", 0.2531, 0.2428, 0.0848], ["Ga", 0.0014, 0.4967, 0.0858], ["Ga", 0.254, 0.7508, 0.0822], ["Ga", 0.4878, 0.0079, 0.0851], ["Ga", 0.7564, 0.2447, 0.0846], ["Ga", 0.5002, 0.5018, 0.0863], ["Ga", 0.7444, 0.7521, 0.0873], ["As", 0.1293, 0.3718, 0.0403], ["As", 0.3861, 0.1421, 0.0409], ["As", 0.1341, 0.8821, 0.038], ["As", 0.3969, 0.6318, 0.0386], ["As", 0.6199, 0.3693, 0.0454], ["As", 0.9014, 0.1356, 0.0397], ["As", 0.6159, 0.876, 0.0453], ["As", 0.8763, 0.6301, 0.0475], ["Ga", 0.062, 0.2342, 0.9871], ["Ga", 0.2642, 0.0295, 0.9954], ["Ga", 0.9957, 0.7518, 0.0035], ["Ga", 0.3008, 0.4623, 0.0102], ["Ga", 0.5199, 0.3028, 0.9836], ["Ga", 0.7788, 0.9815, 0.0158], ["Ga", 0.5376, 0.7531, 0.9884], ["Ga", 0.7663, 0.4829, 0.0127], ["O", 0.0693, 0.0503, 0.4762], ["O", 0.0411, 0.6409, 0.7953], ["O", 0.9045, 0.522, 0.6137], ["O", 0.567, 0.1509, 0.9726], ["O", 0.635, 0.1214, 0.6731], ["Ga", 0.4127, 0.3841, 0.6107], ["O", 0.4092, 0.3769, 0.5563], ["O", 0.0825, 0.3265, 0.8096], ["O", 0.5736, 0.4747, 0.6122], ["O", 0.3209, 0.2388, 0.7013], ["O", 0.7078, 0.1417, 0.5483], ["O", 0.3491, 0.3996, 0.4269], ["O", 0.5916, 0.7722, 0.7644], ["Si", 0.8973, 0.7341, 0.8776], ["O", 0.6325, 0.4899, 0.8749], ["O", 0.5338, 0.5786, 0.545], ["Si", 0.2282, 0.5484, 0.6553], ["O", 0.717, 0.9769, 0.9582], ["O", 0.2381, 0.9991, 0.5299], ["O", 0.7104, 0.6239, 0.6391], ["O", 0.7093, 0.8032, 0.4758], ["O", 0.8141, 0.9902, 0.5047], ["Si", 0.7252, 0.4245, 0.7306], ["O", 0.7027, 0.2094, 0.8399], ["Si", 0.5142, 0.8543, 0.7326], ["O", 0.2498, 0.4449, 0.8455], ["O", 0.4421, 0.7392, 0.9457], ["O", 0.9906, 0.2687, 0.9407], ["O", 0.9304, 0.1838, 0.5655], ["Si", 0.774, 0.84, 0.9512], ["O", 0.8333, 0.6089, 0.885], ["O", 0.2921, 0.9837, 0.8266], ["O", 0.4525, 0.886, 0.4489], ["O", 0.9153, 0.7715, 0.5135], ["O", 0.6006, 0.0372, 0.4778], ["Si", 0.5544, 0.007, 0.6633], ["Ga", 0.6545, 0.4826, 0.66], ["O", 0.5846, 0.8966, 0.6928], ["O", 0.6797, 0.9167, 0.8246], ["O", 0.0371, 0.7163, 0.8876], ["O", 0.4001, 0.4704, 0.903], ["O", 0.1623, 0.7727, 0.7445], ["Si", 0.8694, 0.4241, 0.4882], ["Si", 0.2451, 0.902, 0.5657], ["Si", 0.7751, 0.4872, 0.872], ["O", 0.1004, 0.1098, 0.8775], ["O", 0.8302, 0.378, 0.8961], ["Ga", 0.9184, 0.5501, 0.7864], ["O", 0.8421, 0.4042, 0.9753], ["O", 0.7339, 0.6316, 0.5686], ["O", 0.3364, 0.7259, 0.4789], ["O", 0.8724, 0.8593, 0.9875], ["O", 0.2696, 0.3988, 0.7679], ["O", 0.8252, 0.9917, 0.5927], ["O", 0.3744, 0.8981, 0.5856], ["O", 0.0676, 0.8748, 0.8113], ["O", 0.8484, 0.1319, 0.7025], ["O", 0.8399, 0.9367, 0.7692], ["O", 0.3411, 0.9379, 0.9607], ["Si", 0.81, 0.1297, 0.5839], ["Si", 0.3301, 0.8481, 0.8397], ["O", 0.1734, 0.1333, 0.9586], ["O", 0.0119, 0.5885, 0.5514], ["Si", 0.195, 0.1679, 0.908], ["O", 0.7536, 0.2045, 0.4731], ["O", 0.2138, 0.1075, 0.6451], ["O", 0.6682, 0.3443, 0.7644], ["O", 0.3652, 0.3476, 0.9821], ["O", 0.5053, 0.9619, 0.7663], ["Si", 0.2617, 0.4395, 0.8939], ["Ga", 0.6324, 0.5437, 0.499], ["O", 0.0461, 0.0974, 0.7811], ["Si", 0.2528, 0.7846, 0.707], ["O", 0.2762, 0.1599, 0.4724], ["O", 0.9239, 0.5577, 0.4788], ["O", 0.85, 0.4872, 0.7429], ["O", 0.8698, 0.3824, 0.4403], ["O", 0.5676, 0.8623, 0.5436], ["O", 0.3524, 0.5087, 0.6359], ["O", 0.9, 0.7544, 0.6146], ["O", 0.0152, 0.6472, 0.9626], ["O", 0.1698, 0.4539, 0.6841], ["Si", 0.4191, 0.4894, 0.529], ["O", 0.1494, 0.9239, 0.6013], ["Si", 0.6645, 0.1071, 0.9415], ["Si", 0.5338, 0.4176, 0.9023], ["Ga", 0.5594, 0.8793, 0.4914], ["O", 0.0623, 0.3757, 0.5815], ["O", 0.4202, 0.0453, 0.6701], ["Ga", 0.0489, 0.0215, 0.834], ["O", 0.8846, 0.2352, 0.7778], ["O", 0.9648, 0.3482, 0.5115], ["O", 0.5879, 0.4065, 0.947], ["Si", 0.3288, 0.8191, 0.9349], ["Si", 0.8233, 0.6391, 0.6087], ["O", 0.7446, 0.4381, 0.5092], ["O", 0.7745, 0.1964, 0.9414], ["O", 0.8899, 0.0087, 0.844], ["O", 0.7401, 0.3408, 0.6857], ["Si", 0.2285, 0.3499, 0.8102], ["O", 0.6173, 0.079, 0.8973], ["Si", 0.1098, 0.6616, 0.9265], ["O", 0.2529, 0.7483, 0.8167], ["O", 0.2834, 0.2197, 0.8207], ["O", 0.4689, 0.8274, 0.8318], ["O", 0.0711, 0.2743, 0.7309], ["Si", 0.0308, 0.2413, 0.7749], ["O", 0.5281, 0.7252, 0.6042], ["O", 0.6316, 0.5156, 0.7114], ["Si", 0.3397, 0.1627, 0.662], ["O", 0.9038, 0.8745, 0.4423], ["O", 0.2119, 0.3116, 0.9084], ["Si", 0.757, 0.1945, 0.6729], ["Si", 0.3448, 0.1092, 0.8431], ["Si", 0.1786, 0.1026, 0.502], ["O", 0.1176, 0.6673, 0.4872], ["O", 0.8601, 0.7767, 0.8328], ["Si", 0.7179, 0.0978, 0.5017], ["Ga", 0.8903, 0.0755, 0.7515], ["Si", 0.0241, 0.2767, 0.549], ["O", 0.8397, 0.8279, 0.9092], ["O", 0.487, 0.466, 0.486], ["Si", 0.9915, 0.651, 0.5091], ["O", 0.682, 0.7385, 0.9622], ["O", 0.4082, 0.236, 0.627], ["Ga", 0.9243, 0.9069, 0.6214], ["Ga", 0.2145, 0.3434, 0.7197], ["O", 0.0125, 0.9773, 0.6581], ["O", 0.1787, 0.5405, 0.9147], ["O", 0.2173, 0.7728, 0.5472], ["O", 0.3885, 0.7976, 0.7215], ["Si", 0.566, 0.8731, 0.8002], ["O", 0.6222, 0.6046, 0.4476], ["O", 0.315, 0.8412, 0.8875], ["Si", 0.8413, 0.8635, 0.4855], ["O", 0.8209, 0.4624, 0.8243], ["O", 0.3222, 0.1181, 0.8919], ["O", 0.2451, 0.6744, 0.6771], ["Si", 0.5841, 0.1734, 0.8622], ["O", 0.1371, 0.5717, 0.6173], ["Si", 0.1527, 0.9795, 0.6481], ["Si", 0.1272, 0.7604, 0.7921], ["Si", 0.5117, 0.8609, 0.5883], ["O", 0.5218, 0.2885, 0.8819], ["Si", 0.0343, 0.5117, 0.5924], ["Si", 0.6031, 0.6098, 0.5912], ["Si", 0.8222, 0.9121, 0.8175], ["Ga", 0.7645, 0.3078, 0.8052], ["O", 0.1363, 0.2067, 0.5325], ["O", 0.2195, 0.8992, 0.6804], ["O", 0.2051, 0.7522, 0.9458], ["O", 0.5755, 0.9547, 0.6179], ["O", 0.295, 0.5583, 0.528], ["O", 0.7884, 0.2052, 0.625], ["Si", 0.243, 0.6823, 0.5111], ["O", 0.4854, 0.1105, 0.8346], ["Si", 0.8563, 0.3132, 0.9385]]}, "structure_after_r2scan": {"lattice_angstrom": [[11.336, 0.0, 0.0], [0.0, 11.336, 0.0], [0.0, 0.0, 33.186]], "sites_fractional": [["Ga", 0.0024, 0.9903, 0.4293], ["Ga", 0.2713, 0.2614, 0.4306], ["Ga", 0.9713, 0.491, 0.4154], ["Ga", 0.3209, 0.7857, 0.4293], ["Ga", 0.5139, 0.019, 0.4218], ["Ga", 0.7665, 0.2541, 0.4234], ["Ga", 0.4745, 0.4805, 0.4265], ["Ga", 0.7045, 0.7289, 0.4224], ["As", 0.1235, 0.3705, 0.3865], ["As", 0.3784, 0.1354, 0.3834], ["As", 0.1462, 0.876, 0.3909], ["As", 0.3832, 0.6303, 0.3833], ["As", 0.6222, 0.3704, 0.3859], ["As", 0.8864, 0.1211, 0.3843], ["As", 0.6288, 0.8841, 0.3799], ["As", 0.8642, 0.6392, 0.3819], ["Ga", 0.0011, 0.2521, 0.3411], ["Ga", 0.2528, 0.0007, 0.3426], ["Ga", 0.0105, 0.7583, 0.3432], ["Ga", 0.2485, 0.5024, 0.3436], ["Ga", 0.5039, 0.253, 0.3402], ["Ga", 0.7592, 0.0057, 0.3401], ["Ga", 0.5013, 0.7529, 0.3397], ["Ga", 0.7462, 0.4975, 0.3416], ["As", 0.125, 0.125, 0.2989], ["As", 0.375, 0.375, 0.2989], ["As", 0.125, 0.625, 0.2989], ["As", 0.375, 0.875, 0.2989], ["As", 0.625, 0.125, 0.2989], ["As", 0.875, 0.375, 0.2989], ["As", 0.625, 0.625, 0.2989], ["As", 0.875, 0.875, 0.2989], ["Ga", 0.0, 0.0, 0.2562], ["Ga", 0.25, 0.25, 0.2562], ["Ga", 0.0, 0.5, 0.2562], ["Ga", 0.25, 0.75, 0.2562], ["Ga", 0.5, 0.0, 0.2562], ["Ga", 0.75, 0.25, 0.2562], ["Ga", 0.5, 0.5, 0.2562], ["Ga", 0.75, 0.75, 0.2562], ["As", 0.125, 0.375, 0.2135], ["As", 0.375, 0.125, 0.2135], ["As", 0.125, 0.875, 0.2135], ["As", 0.375, 0.625, 0.2135], ["As", 0.625, 0.375, 0.2135], ["As", 0.875, 0.125, 0.2135], ["As", 0.625, 0.875, 0.2135], ["As", 0.875, 0.625, 0.2135], ["Ga", 0.0, 0.25, 0.1708], ["Ga", 0.25, 0.0, 0.1708], ["Ga", 0.0, 0.75, 0.1708], ["Ga", 0.25, 0.5, 0.1708], ["Ga", 0.5, 0.25, 0.1708], ["Ga", 0.75, 0.0, 0.1708], ["Ga", 0.5, 0.75, 0.1708], ["Ga", 0.75, 0.5, 0.1708], ["As", 0.125, 0.125, 0.1281], ["As", 0.375, 0.375, 0.1281], ["As", 0.125, 0.625, 0.1281], ["As", 0.375, 0.875, 0.1281], ["As", 0.625, 0.125, 0.1281], ["As", 0.875, 0.375, 0.1281], ["As", 0.625, 0.625, 0.1281], ["As", 0.875, 0.875, 0.1281], ["Ga", 0.0051, 0.9972, 0.0845], ["Ga", 0.2498, 0.2457, 0.0843], ["Ga", 0.9987, 0.4977, 0.0857], ["Ga", 0.2515, 0.752, 0.0824], ["Ga", 0.4857, 0.0095, 0.0851], ["Ga", 0.7541, 0.2472, 0.0846], ["Ga", 0.4991, 0.5019, 0.0863], ["Ga", 0.7416, 0.7539, 0.0873], ["As", 0.1201, 0.3708, 0.0402], ["As", 0.3781, 0.1378, 0.0404], ["As", 0.127, 0.8783, 0.0382], ["As", 0.3916, 0.6313, 0.0391], ["As", 0.6133, 0.3659, 0.0455], ["As", 0.8956, 0.1345, 0.0396], ["As", 0.6094, 0.875, 0.0456], ["As", 0.8678, 0.6261, 0.0478], ["Ga", 0.0489, 0.2288, 0.988], ["Ga", 0.2517, 0.0229, 0.9957], ["Ga", 0.9863, 0.7475, 0.0045], ["Ga", 0.2904, 0.464, 0.0108], ["Ga", 0.5061, 0.2945, 0.9854], ["Ga", 0.7719, 0.9804, 0.0162], ["Ga", 0.526, 0.7493, 0.9889], ["Ga", 0.755, 0.483, 0.0116], ["O", 0.0459, 0.0586, 0.4762], ["O", 0.0157, 0.6382, 0.7928], ["O", 0.8815, 0.5281, 0.6088], ["O", 0.5567, 0.1439, 0.974], ["O", 0.6171, 0.1176, 0.6792], ["Ga", 0.3927, 0.3915, 0.6128], ["O", 0.4176, 0.3881, 0.5592], ["O", 0.0625, 0.3139, 0.8121], ["O", 0.5573, 0.5205, 0.6159], ["O", 0.2986, 0.2322, 0.703], ["O", 0.6921, 0.1413, 0.5493], ["O", 0.3365, 0.4032, 0.4337], ["O", 0.5698, 0.7656, 0.7629], ["Si", 0.8809, 0.7238, 0.8793], ["O", 0.6149, 0.4803, 0.876], ["O", 0.5235, 0.5954, 0.5406], ["Si", 0.204, 0.5474, 0.6566], ["O", 0.707, 0.9718, 0.9589], ["O", 0.2141, 0.9919, 0.5266], ["O", 0.7411, 0.6542, 0.6561], ["O", 0.6956, 0.803, 0.4761], ["O", 0.8014, 0.9897, 0.5051], ["Si", 0.7004, 0.4117, 0.7296], ["O", 0.6833, 0.2046, 0.8404], ["Si", 0.4914, 0.8516, 0.7327], ["O", 0.231, 0.4343, 0.8469], ["O", 0.4305, 0.734, 0.9462], ["O", 0.9786, 0.2647, 0.9415], ["O", 0.9108, 0.1889, 0.5688], ["Si", 0.7641, 0.8352, 0.9527], ["O", 0.8137, 0.6012, 0.8882], ["O", 0.2739, 0.974, 0.8273], ["O", 0.441, 0.8934, 0.448], ["O", 0.903, 0.7661, 0.5111], ["O", 0.5912, 0.0413, 0.4773], ["Si", 0.5378, 0.0086, 0.6649], ["Ga", 0.6258, 0.5524, 0.6643], ["O", 0.5588, 0.8909, 0.692], ["O", 0.6575, 0.901, 0.8261], ["O", 0.0212, 0.7038, 0.888], ["O", 0.383, 0.4622, 0.9044], ["O", 0.1378, 0.7808, 0.7453], ["Si", 0.8677, 0.4297, 0.4883], ["Si", 0.2349, 0.907, 0.565], ["Si", 0.7576, 0.4803, 0.8731], ["O", 0.0795, 0.1008, 0.8796], ["O", 0.815, 0.3704, 0.8964], ["Ga", 0.8874, 0.5525, 0.7858], ["O", 0.8316, 0.4013, 0.9753], ["O", 0.7116, 0.6619, 0.5782], ["O", 0.3419, 0.726, 0.4797], ["O", 0.8633, 0.8566, 0.9889], ["O", 0.247, 0.3903, 0.7695], ["O", 0.8125, 0.9885, 0.5912], ["O", 0.3621, 0.9306, 0.5851], ["O", 0.0442, 0.8687, 0.8142], ["O", 0.8344, 0.1069, 0.7033], ["O", 0.8184, 0.9262, 0.7716], ["O", 0.3255, 0.9296, 0.9608], ["Si", 0.7918, 0.1278, 0.5858], ["Si", 0.309, 0.8375, 0.8395], ["O", 0.1586, 0.1256, 0.9598], ["O", 0.0121, 0.5883, 0.5491], ["Si", 0.1771, 0.1587, 0.9091], ["O", 0.7444, 0.2096, 0.4753], ["O", 0.2004, 0.108, 0.6434], ["O", 0.6406, 0.3479, 0.7672], ["O", 0.3527, 0.3441, 0.9851], ["O", 0.4872, 0.9565, 0.7672], ["Si", 0.2451, 0.4298, 0.8951], ["Ga", 0.6263, 0.551, 0.4947], ["O", 0.0212, 0.0904, 0.7832], ["Si", 0.2291, 0.7853, 0.7079], ["O", 0.2553, 0.1636, 0.473], ["O", 0.9429, 0.553, 0.4757], ["O", 0.8171, 0.4914, 0.7427], ["O", 0.8591, 0.3871, 0.4409], ["O", 0.553, 0.8761, 0.543], ["O", 0.3292, 0.5167, 0.6353], ["O", 0.9075, 0.7573, 0.6115], ["O", 0.0008, 0.6418, 0.9636], ["O", 0.1537, 0.4448, 0.6837], ["Si", 0.4161, 0.4906, 0.5275], ["O", 0.1362, 0.9231, 0.6001], ["Si", 0.6535, 0.1015, 0.9422], ["Si", 0.5165, 0.4084, 0.9036], ["Ga", 0.5476, 0.8832, 0.4903], ["O", 0.0462, 0.3781, 0.5823], ["O", 0.4032, 0.0473, 0.6697], ["Ga", 0.0239, 0.0155, 0.8362], ["O", 0.8607, 0.2298, 0.7784], ["O", 0.9516, 0.3438, 0.5121], ["O", 0.5717, 0.3983, 0.9482], ["Si", 0.3147, 0.8103, 0.935], ["Si", 0.8135, 0.6536, 0.6142], ["O", 0.7512, 0.4701, 0.5112], ["O", 0.7629, 0.1914, 0.9432], ["O", 0.8658, 0.998, 0.8465], ["O", 0.736, 0.3203, 0.6931], ["Si", 0.2075, 0.3393, 0.8117], ["O", 0.6047, 0.0734, 0.8984], ["Si", 0.095, 0.6523, 0.9272], ["O", 0.2279, 0.7403, 0.8168], ["O", 0.2649, 0.21, 0.8222], ["O", 0.4464, 0.8135, 0.8302], ["O", 0.049, 0.2697, 0.7329], ["Si", 0.0067, 0.235, 0.7765], ["O", 0.5003, 0.7453, 0.6031], ["O", 0.596, 0.4951, 0.7111], ["Si", 0.3225, 0.1641, 0.6624], ["O", 0.8897, 0.8764, 0.4419], ["O", 0.198, 0.3016, 0.9101], ["Si", 0.7436, 0.1843, 0.6772], ["Si", 0.3265, 0.0989, 0.8441], ["Si", 0.1578, 0.104, 0.5019], ["O", 0.1187, 0.6877, 0.4886], ["O", 0.8392, 0.7648, 0.8346], ["Si", 0.7069, 0.0996, 0.5026], ["Ga", 0.8704, 0.0645, 0.7536], ["Si", 0.0075, 0.2759, 0.551], ["O", 0.8293, 0.8206, 0.9108], ["O", 0.49, 0.46, 0.4863], ["Si", 0.9924, 0.6549, 0.5078], ["O", 0.673, 0.7338, 0.9647], ["O", 0.3896, 0.2442, 0.6288], ["Ga", 0.9168, 0.9103, 0.6195], ["Ga", 0.1924, 0.3373, 0.7212], ["O", 1.0, 0.9846, 0.6564], ["O", 0.1614, 0.5293, 0.9164], ["O", 0.2335, 0.7702, 0.5504], ["O", 0.3644, 0.7965, 0.7229], ["Si", 0.5455, 0.8623, 0.8], ["O", 0.6133, 0.6076, 0.444], ["O", 0.2982, 0.8297, 0.8875], ["Si", 0.8281, 0.8636, 0.4851], ["O", 0.8024, 0.4594, 0.8253], ["O", 0.3025, 0.1058, 0.8929], ["O", 0.2191, 0.6694, 0.6807], ["Si", 0.5665, 0.1661, 0.8633], ["O", 0.111, 0.5738, 0.6198], ["Si", 0.1392, 0.9807, 0.6467], ["Si", 0.1025, 0.7574, 0.7925], ["Si", 0.496, 0.8833, 0.5873], ["O", 0.502, 0.2788, 0.8838], ["Si", 0.0149, 0.5149, 0.5917], ["Si", 0.5736, 0.6348, 0.586], ["Si", 0.8004, 0.9007, 0.8196], ["Ga", 0.7408, 0.3054, 0.8054], ["O", 0.1185, 0.2009, 0.5357], ["O", 0.2024, 0.897, 0.679], ["O", 0.1925, 0.7412, 0.9464], ["O", 0.5657, 0.9671, 0.6185], ["O", 0.2891, 0.5541, 0.5255], ["O", 0.7669, 0.1924, 0.6284], ["Si", 0.246, 0.6857, 0.5118], ["O", 0.4674, 0.1002, 0.8366], ["Si", 0.844, 0.3082, 0.939]]}, "definitions": "The barrier for holes is the channel's valence edge less the insulator's, and that for electrons is the insulator's conduction edge less the channel's. By our own rule, the glass's valence edge passes over one filled level for every 20 anions, which in oxides usually puts it 0.2 to 0.7 eV under the highest, and with nitrogen can put it further. Its conduction edge passes over up to as many empty levels that are spread over fewer than ten atoms.", "run_times": ["r²SCAN and HSE06 on the channel's crystal in our DFT code (8 atoms): 46 s on 16 vCPUs (Intel Xeon).", "melt, quench and vibrations of the glass with PET-MAD, 6 runs (116 atoms): 928 to 2,333 s each on 4 vCPUs (AMD EPYC, Intel Xeon).", "r²SCAN relaxation of the glass in our DFT code, 6 runs (116 atoms): 116 to 770 s each on 16 vCPUs (AMD EPYC, Intel Xeon).", "levels of the glass in our DFT code, once with HSE06 and twice with dielectric-dependent PBE0, 6 runs (116 atoms): 387 to 1,150 s each on 16 vCPUs (AMD EPYC, Intel Xeon).", "melt and quench of the insulator on the channel with PET-MAD, 10 runs (245 atoms): 546 to 1,340 s each on 16 vCPUs (AMD EPYC, Intel Xeon).", "r²SCAN relaxation of the stack in our DFT code, 10 runs (245 atoms): 225 to 753 s each on 16 vCPUs (AMD EPYC, Intel Xeon)."]}